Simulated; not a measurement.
{"formula": "In4PbBi3", "space_group": "I4/mcm", "property": "plasma frequency and Fermi velocity", "method": {"name": "r²SCAN+rVV10", "program": "The DFT code and BoltzTraP2 26.3.1", "known_error": "In our tests on 28 metals, its plasma frequencies missed the measured ones by 13% in the median and were mostly too high, most of all in the magnets Fe and FeSn, at 1.7 and 2.6 times the measured."}, "notes": ["BoltzTraP2 interpolated the bands from 6348 irreducible k-points. The sums over the Fermi surface are at 300 K, without spin–orbit coupling. The plasma frequency is Drude's, unscreened. All electrons are taken to have one mean free path λ, which isn't calculated. Correlations that make electrons heavier are left out."], "values": {"plasma_frequency_eV": 4.1, "rms_fermi_velocity_1e5_m_per_s": 6.61, "resistivity_times_mean_free_path_1e-16_ohm_m2": 21.4, "lowest_plasma_frequency_eV": 2.54, "highest_plasma_frequency_eV": 4.69, "resistivity_times_mean_free_path_along_best_axis_1e-16_ohm_m2": 16.7, "resistivity_times_mean_free_path_along_worst_axis_1e-16_ohm_m2": 50.2}, "structure": {"cell": {"a": 8.423, "c": 13.114}, "sites": [["In", "16l", 0.1468, 0.6468, 0.1666], ["Pb", "4c", 0, 0, 0], ["Bi", "4a", 0, 0, 0.25], ["Bi", "8h", 0.3537, 0.8537, 0]], "relaxed_in": "r²SCAN+rVV10", "starting_structure": "a calculated one from the Materials Project"}, "ground_state": {"method": "r²SCAN+rVV10", "program": "dft", "energy_above_hull_meV_per_atom": 53, "magnetic_order": "none"}, "notes_on_the_results": {"notes": ["The plasma frequency is 4.69 eV in the ab plane and 2.54 along c, with a root mean square of 4.10. On their own k-mesh, these sums have 0.43 states per eV and atom at the Fermi level.", "The resistivity times λ is 16.7 × 10⁻¹⁶ Ω m² in the ab plane and 50.2 along c, with a harmonic mean of 21.4."]}, "run_times": {"this_property": ["r²SCAN+rVV10 single point with band energies, 17 runs (16 atoms, 5×5×5 k-mesh): from 10 s (bands at 27 k-points) to 2.6 min (bands at 1,587 k-points) on 16 vCPUs, summing to 19 min.", "BoltzTraP2, band interpolation and Boltzmann transport, 6 runs (16 atoms): from 3 s (8 bands, 27 irreducible k-points) to 45 s (9 bands, 2,223 irreducible k-points) on 4 vCPUs (AMD EPYC), summing to 77 s.", "BoltzTraP2, band interpolation and Boltzmann transport (16 atoms, 9 bands, 6,348 irreducible k-points): 3.5 min on 32 vCPUs (AMD EPYC).", "Together these used 7.1 vCPU-hours."]}}